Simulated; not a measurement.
{"formula": "Y4CuTe", "space_group": "Pnma", "property": "Bader charges", "method": {"name": "r²SCAN, with Bader's analysis of the density", "program": "our DFT code", "known_error": "In our tests on over 100 crystals, our DFT code's and VASP's mean charges of an element differed by 0.01 e in the median, and by about 0.3 e at most, in perchlorates, where our DFT code's match a calculation with all the electrons."}, "notes": ["Sites are numbered by element in the order of the structure's list, and are given only where an element's atoms differ by 0.05 e or more.", "A Bader charge is not an oxidation state: in a salt it's usually smaller, and in an alloy it also counts how the atoms share the space.", "Our own script averages the atoms' charges, and gives any maximum of the density on a bond between two like atoms of a non-metal or metalloid to those atoms.", "Electrons between the atoms, as in an electride, count as an atom's unless the density has a maximum there.", "The values leave out spin–orbit coupling.", "The remaining notes are on the crystal's structure and ground state.", "r²SCAN can give a metal moments that are too large, or that the real one lacks, and can choose the wrong order."], "caution": "The crystal's structure or ground state is in some doubt; see the notes after the results.", "values": {"mean_charges_e": {"Y": 1.06, "Cu": -2.44, "Te": -1.81}, "charges_of_unlike_sites_e": {"Y1": 1.05, "Y2": 0.86, "Y3": 1.3, "Y4": 1.05}, "mean_basin_volumes_Å3": {"Y": 21.9, "Cu": 33.1, "Te": 40.3}}, "structure": {"cell": {"a": 8.374, "b": 3.973, "c": 19.348}, "sites": [["Y", "4c", 0.0318, 0.25, 0.2189], ["Y", "4c", -0.0068, 0.25, 0.931], ["Y", "4c", 0.1401, 0.25, 0.4472], ["Y", "4c", 0.1488, 0.25, 0.6478], ["Cu", "4c", 0.2526, 0.25, 0.0507], ["Te", "4c", 0.2655, 0.25, 0.8137]], "relaxed_in": "r²SCAN", "starting_structure": "a calculated one from the Alexandria database"}, "ground_state": {"method": "r²SCAN", "program": "our DFT code", "energy_above_hull_meV_per_atom": 38, "magnetic_order": "ferromagnetic", "kind_of_order_is_decided_in_this_method": false}, "notes_on_the_results": {"notes": ["The remaining notes are on the crystal's structure and ground state.", "The magnetic order is undecided, since the lowest states are too close to rank with confidence."]}, "run_times": {"this_property": ["Our DFT code, r²SCAN single point with Bader charges (24 atoms, 144 k-points, spin-polarised): 3.8 min on 16 vCPUs (Intel Xeon)."]}}